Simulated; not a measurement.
{"formula": "Cs3IO5", "space_group": "Cmcm", "property": "electronic permittivity and Born charges", "method": {"name": "HSE06 perturbation theory, with the ions held, on the structure from r²SCAN", "program": "dft", "known_error": "In our tests of HSE06 on 19 crystals without moments, the electronic permittivity was typically 2% from the measured one, and at worst 35% too low."}, "notes": ["The indices and the reflectance, at normal incidence, hold well below the gap and above the vibrations, and the polarisability is by Clausius and Mossotti's relation. A single permittivity is a mean over directions, and the single index and the reflectance follow from the mean electronic permittivity. The principal indices are listed lowest first, and the birefringence is their spread.", "Tensors have x along a and y in the plane of a and b, and a Born tensor is that of the atom at its site's listed position, with a row for each direction of the field. An element's sites are numbered in the structure's order.", "The structure's stability wasn't tested in HSE06.", "The values leave out spin–orbit coupling.", "The remaining notes are on the crystal's structure and ground state.", "The gap in r²SCAN is typically 20 to 30% too narrow, by our tests."], "structure": {"cell": {"a": 9.696, "b": 8.817, "c": 9.321}, "sites": [["Cs", "4c", 0, 0.2008, 0.25], ["Cs", "8e", 0.2711, 0, 0], ["I", "4c", 0, 0.7415, 0.25], ["O", "4c", 0, 0.5339, 0.25], ["O", "8f", 0, 0.1685, 0.5722], ["O", "8g", 0.1921, 0.7481, 0.25]], "relaxed_in": "r²SCAN", "starting_structure": "a calculated one from the Materials Cloud three-dimensional crystals database, as copied in the data set Massive Atomic Diversity"}, "values": {"electronic_permittivity": 2.82, "refractive_index": 1.68, "principal_refractive_indices": [1.656, 1.684, 1.701], "birefringence": 0.046, "reflectance_below_the_gap": 0.064, "electronic_polarisability_Å3_per_formula_unit": 18.0, "electronic_permittivity_tensor": [[2.89, 0, 0], [0, 2.74, 0], [0, 0, 2.84]], "born_charges_e": [{"site": "Cs1", "mean": 1.49, "tensor": [[1.58, 0, 0], [0, 1.38, 0], [0, 0, 1.51]]}, {"site": "Cs2", "mean": 1.35, "tensor": [[1.32, 0, 0], [0, 1.32, 0.08], [0, -0.01, 1.39]]}, {"site": "I", "mean": 3.88, "tensor": [[4.64, 0, 0], [0, 3.35, 0], [0, 0, 3.64]]}, {"site": "O1", "mean": -1.61, "tensor": [[-1.41, 0, 0], [0, -2.2, 0], [0, 0, -1.22]]}, {"site": "O2", "mean": -1.59, "tensor": [[-1.44, 0, 0], [0, -1.3, -0.45], [0, -0.43, -2.02]]}, {"site": "O3", "mean": -1.64, "tensor": [[-2.29, 0.01, 0], [-0.06, -1.29, 0], [0, 0, -1.34]]}]}, "ground_state": {"method": "r²SCAN", "program": "dft", "energy_above_hull_meV_per_atom": 0, "magnetic_order": "none"}, "run_times": {"this_property": ["HSE06 single point (18 atoms, 16 k-points): 17 s on 16 vCPUs (AMD EPYC).", "HSE06 DFPT permittivity and Born charges with their ground state (18 atoms, 16 k-points, further k-points of its own for the field's response): 61 s on 32 vCPUs (AMD EPYC).", "Together these used 37 vCPU-minutes."]}}